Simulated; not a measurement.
{"formula": "MnIO2", "space_group": "R-3m", "property": "altermagnetism and spin splitting", "method": {"name": "r²SCAN+U (U = 1.7 eV on Mn)", "program": "dft", "known_error": "Its classing of a given order agreed with a second analysis for all 137 antiferromagnets in our tests, so it is as sure as the calculated order and structure."}, "notes": ["The values leave out spin–orbit coupling.", "The remaining notes are on the crystal's structure and ground state.", "r²SCAN+U can choose the wrong magnetic order, or give one to a crystal that really has none."], "caution": "The crystal's structure or ground state is in some doubt; see the notes after the results.", "structure": {"cell": {"a": 3.365, "c": 18.75}, "sites": [["Mn", "3a", 0, 0, 0], ["I", "3b", 0, 0, 0.5], ["O", "6c", 0, 0, 0.3868]], "relaxed_in": "r²SCAN+U (U = 1.7 eV on Mn)", "starting_structure": "a calculated one from the Alexandria database"}, "values": {"is_altermagnet": false, "largest_spin_moment_within_a_sphere_μB": 4.13}, "ground_state": {"method": "r²SCAN+U", "program": "dft", "energy_above_hull_meV_per_atom": 319, "magnetic_order": "antiferromagnetic"}, "notes_on_the_results": {"notes": ["In the calculated order, spins are parallel out to 5.83 Å, and opposed in all of the Mn–Mn pairs at 6.54 Å and in none at 6.73 Å. The real crystal's pattern can be another.", "It isn't an altermagnet, since a translation takes one spin's atoms to the other's, which makes the two spins' bands the same at every k-point. None of the orders that were searched is one.", "The remaining notes are on the crystal's structure and ground state.", "The crystal comes out as a metal with its U, which suits insulators: a U favours moments, and an order of charges or orbitals that would open a gap can be missed."]}}